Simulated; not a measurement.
{"formula": "Y3RhPt2InGe2", "space_group": "Amm2", "property": "optical response and colour of a metal", "method": {"name": "r²SCAN", "program": "dft", "known_error": "In our tests on 21 metals, its reflectance near 633 nm missed the measured one by 4 percentage points in the median, but by 19 to 28 in copper, TiN and AuAl₂, and in an earlier test by 38 in VN."}, "notes": ["The spectrum is that of independent particles, without local fields or spin–orbit coupling. The free electrons' damping isn't calculated, but taken as 0.1 eV. The transitions between bands are smeared by 0.1 eV, and their lifetimes, which would smooth peaks and dips, are left out.", "A reflectance is a flat surface's at normal incidence, and the colour is that of its mirror reflection in daylight. They and ε are means over polarisations. The film is free-standing and has that mean ε, and the sunlight is AM1.5G. The sphere is far smaller than the wavelength, and a value for a range is a mean over photon energy.", "The lowest plasmon is taken as the first energy at which ε₁ rises through zero with an ε₂ under 2, or under 5 if that zero is sharp. The strongest peak of energy loss can lie far higher. Over 8 eV ε₁ often grazes zero, so the plasmon can be many eV wide, and another zero could have counted. Its energy hasn't been tested against measurement."], "values": {"unscreened_plasma_energy_of_free_electrons_eV": 3.68, "least_unscreened_plasma_energy_over_polarisations_eV": 2.33, "polarisation_of_plasmon_and_onset": "along a", "lowest_plasmon_eV": 14.97, "interband_onset_eV": null, "reflectance_percent": {"450 nm": 47, "550 nm": 47, "633 nm": 48, "650 nm": 48}, "permittivity_at_633_nm": {"ε1": 6.8, "ε2": 18}, "interband_ε2": {"0.5 eV": 34, "0.75 eV": 19, "1 eV": 12, "1.25 eV": 17, "1.5 eV": 19, "2 eV": 17, "3 eV": 17, "5 eV": 9.2}, "colour_CIELAB": {"L*": 74, "a*": 1, "b*": 0, "C*": 1}, "sunlight_absorbed_by_an_opaque_piece_percent": 50, "daylight_through_a_10_nm_film_percent": 25, "width_of_hyperbolic_range_eV": 0.0, "absorption_of_a_small_sphere_in_water_um2_per_um3": {"400 to 700 nm": 12, "700 to 1350 nm": 5.6}, "mean_interband_ε2_from_800_to_2500_nm": 19}, "structure": {"cell": {"a": 3.749, "b": 12.821, "c": 7.468}, "sites": [["Y", "2a", 0, 0, 0], ["Y", "4d", 0, 0.2069, 0.3966], ["Rh", "2a", 0, 0, 0.623], ["Pt", "4e", 0.5, 0.1686, 0.0976], ["In", "2b", 0.5, 0, 0.3469], ["Ge", "4e", 0.5, 0.1275, 0.7233]], "relaxed_in": "r²SCAN", "starting_structure": "a calculated one from the Open Quantum Materials Database"}, "ground_state": {"method": "r²SCAN", "program": "dft", "energy_above_hull_meV_per_atom": 51, "magnetic_order": "none"}, "notes_on_the_results": {"notes": ["The free electrons' plasma energy is 3.68 eV (4.9 along a, 2.3 along b and 3.3 along c). The plasmon is given for light polarised along a, where the crystal conducts best. That polarisation's ε₁ first rises through zero at 1.14 eV, but with an ε₂ of 15 that is too damped to count as a plasmon. The lowest zero that is sharp, or has little loss, is the plasmon at 14.97 eV.", "Up to 8 eV, the mean ε₂ of the transitions between bands has a local peak of 19 at 1.6 eV. For light polarised along a, the ε₂ of the transitions between bands is already over 1 at 0.3 eV, the lowest energy that is looked at, so no onset is given. A clear window, in which it stays under 1 just above the plasmon, is looked for only where the plasmon lies under 5 eV.", "At 633 nm, depending on the polarisation, it reflects 47% along a, 48% along b and 49% along c, a contrast of 2 points.", "The absorption of a small sphere of it in water has no strong, clear peak between 0.5 and 5 eV, but rises to 57 μm² per μm³ by 5 eV. The sphere's plasmon needs ε₁ near −3.5 and a small ε₂.", "From 0.54 eV to 1.14 eV, ε₁ is negative for one polarisation and positive for another, and that is the widest of several such stretches. But to count as hyperbolic it has to be larger in size than ε₂ in both, and no such range is 0.05 eV wide. Within that stretch it comes nearest at 0.95 eV, where ε is −11 + 13i along a, 12 + 15i along b and 2.4 + 14i along c."]}, "run_times": {"this_property": ["r²SCAN single point with independent-particle optics (9 atoms, 360 k-points, 90-point k-mesh for the optics, 148 bands, k·p interpolation between the k-points): 1.7 min on 4 vCPUs (AMD EPYC)."]}}